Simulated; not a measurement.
{"series": "Capture at the levels of Cu_Ga–Mg_Ga in zinc-blende GaAs", "what_changes": "the charge", "about": "These values are gathered from the members' own records, and the series may have further members that aren't given here. A pair of members is compared in the methods that have both. The methods disagree on it if two put it in opposite orders, each by more than any stated margin, and it's otherwise too close to tell if one is within that margin. Signs are counted likewise. A percentage is null where the mean size is within the margin. Agreement between methods doesn't show that they're right.", "quantities": [{"quantity": "the level above the valence band, in eV", "methods_and_checks": ["DFT, in supercells of 120 to 224 sites, with the screened hybrid HSE06, r²SCAN with 1/ε∞ of exact exchange (DD-r²SCAN), the middle-range hybrid HISS and plain r²SCAN. Each has its own band edges and its own curves, along the line between the two charges' minima. A small v is a vacancy. HSE06's levels passed their lab check, missing 55 measured ones, mostly in Si, Ge and GaN, by 0.13 eV on average (10% of the gap), while HISS's and r²SCAN's failed it. HSE06's differences within a host missed by 0.14 eV, nearly their own mean size, its only three in oxides were about 0.4 eV too shallow, and no gate oxide or silicon nitride was checked."], "members": [{"member": "(-1/-2)", "note": "Its own record has further notes.", "HSE06": 0.37, "DD-r²SCAN": 0.43, "HISS": 0.41, "r²SCAN": 0.34}, {"member": "(-2/-3)", "note": "Its own record has further notes.", "HSE06": 0.96, "DD-r²SCAN": 1.01, "HISS": 1.08, "r²SCAN": 0.84}], "agreement": {"margin": 0.03, "all methods": {"on_each_member's_sign": {"disagree": 0}, "on_each_pair's_order": {"disagree": 0}}, "DD-r²SCAN against HSE06": {"on_each_member's_sign": {"disagree": 0}, "on_each_pair's_order": {"disagree": 0}, "mean_difference": 0.055, "mean_absolute_difference_as_percent_of_the_mean_size": 8.3, "mean_absolute_difference_in_changes_between_members_as_percent_of_their_mean_size": 1.7}, "HISS against HSE06": {"on_each_member's_sign": {"disagree": 0}, "on_each_pair's_order": {"disagree": 0}, "mean_difference": 0.08, "mean_absolute_difference_as_percent_of_the_mean_size": 12.0, "mean_absolute_difference_in_changes_between_members_as_percent_of_their_mean_size": 13.6}, "r²SCAN against HSE06": {"on_each_member's_sign": {"disagree": 0}, "on_each_pair's_order": {"disagree": 0}, "mean_difference": -0.075, "mean_absolute_difference_as_percent_of_the_mean_size": 11.3, "mean_absolute_difference_in_changes_between_members_as_percent_of_their_mean_size": 15.3}}}, {"quantity": "the mean of the two charges' relaxation energies, in eV", "methods_and_checks": ["DFT, in supercells of 120 to 224 sites, with the screened hybrid HSE06, r²SCAN with 1/ε∞ of exact exchange (DD-r²SCAN), the middle-range hybrid HISS and plain r²SCAN. Each has its own band edges and its own curves, along the line between the two charges' minima. A small v is a vacancy. These missed their lab check: 20 in HSE06, mostly in GaN, were too large by 0.17 eV on average (53% of their mean), as an offset and not a factor, though changes within a host were good to 28%."], "members": [{"member": "(-1/-2)", "note": "Its own record has further notes."}, {"member": "(-2/-3)", "note": "Its own record has further notes."}]}, {"quantity": "the classical barrier to capturing an electron, in eV, where the level is in the gap and the curves give one under 2.5", "methods_and_checks": ["DFT, in supercells of 120 to 224 sites, with the screened hybrid HSE06, r²SCAN with 1/ε∞ of exact exchange (DD-r²SCAN), the middle-range hybrid HISS and plain r²SCAN. Each has its own band edges and its own curves, along the line between the two charges' minima. A small v is a vacancy. These missed their lab check: half of 16 in HSE06 were 0.12 to 2.3 eV where the measured activation energy is under 0.09, so a high one doesn't show that the real capture is slow."], "members": [{"member": "(-1/-2)", "note": "Its own record has further notes. HSE06's, DD-r²SCAN's and r²SCAN's rest on an extended curve."}, {"member": "(-2/-3)", "note": "Its own record has further notes.", "r²SCAN": 0.0}]}, {"quantity": "the classical barrier to capturing a hole, in eV, where the level is in the gap and the curves give one under 2.5", "methods_and_checks": ["DFT, in supercells of 120 to 224 sites, with the screened hybrid HSE06, r²SCAN with 1/ε∞ of exact exchange (DD-r²SCAN), the middle-range hybrid HISS and plain r²SCAN. Each has its own band edges and its own curves, along the line between the two charges' minima. A small v is a vacancy. These missed their lab check: half of 16 in HSE06 were 0.12 to 2.3 eV where the measured activation energy is under 0.09, so a high one doesn't show that the real capture is slow."], "members": [{"member": "(-1/-2)", "note": "Its own record has further notes. HSE06's, DD-r²SCAN's, HISS's and r²SCAN's rest on an extended curve."}, {"member": "(-2/-3)", "note": "Its own record has further notes. HSE06's is 1.5 to 2.4, by where the extension begins. HISS's rests on an extended curve."}]}]}